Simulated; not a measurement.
{"formula": "Ca2Fe2O5", "space_group": "Pnma", "property": "lattice thermal conductivity", "of": {"temperature_K": 300}, "method": {"name": "the phonons' Boltzmann equation with three-phonon, four-phonon and isotope scattering but none by spins, and wave-like tunnelling between branches, on forces from r²SCAN+U", "program": "The DFT code, phono3py 4.13 and FourPhonon 1.3, with our own scripts for the force constants", "known_error": "In our test of r²SCAN near 300 K on 44 crystals that are bonded in three dimensions, it lay typically 13% above single crystals' measured values and 50% above polycrystals', and one in ten was off by a factor of 2. None of those was a metal or a magnet, or held hydrogen."}, "notes": ["The conductivity is a mean over directions, for the perfect lattice as it is at 0 K, whether or not that survives to this temperature.", "The force constants were fitted to the forces in 40 randomly displaced supercells, with Born charges found by perturbation theory with PBEsol+U, on the crystal as relaxed in that, with a U of 3.5 eV on Fe.", "The forces are those of the antiferromagnetic state that was calculated, at 0 K. Heat that the spins carry is left out, and so is their scattering of phonons. That scattering would lower the lattice's part, above all where the spins are disordered. In our test at 300 K, MnF₂, MnO and MnTe, and NiO and Fe₂O₃ with a U, came out at 0.7 to 1.4 times their measured conductivities, but Cr₂O₃ at 3.4 times.", "The strongest bonds set the cubic forces' share, which says little of a loosely held atom.", "The carriers' medians are weighted by the heat that each mode carries, and that of the free path needn't be the product of the other two. These medians follow whichever modes still carry the heat, so more scattering can raise them.", "Branches are counted from the lowest at each wavevector.", "The phonons' mesh has 147 wavevectors, and a listed mode's share of the heat is that of all its equivalent wavevectors together. The modes nearest Γ also stand for the longer waves that the mesh misses, so their shares, and those of the lowest frequencies, depend on the mesh.", "Tunnelling between branches is in the conductivity, and is left out of the shares of the heat and of the medians.", "An element's sites are numbered in the order in which the structure lists them.", "The heat capacity and the diffusivity too are the vibrations' alone.", "Wavevectors q are in the reciprocal axes of the conventional cell.", "The remaining notes are on the crystal's structure and ground state.", "In our tests on oxides, the gap in r²SCAN with a U missed measured ones by 0.5 eV on average, and was about as often too wide as too narrow.", "r²SCAN+U can choose the wrong magnetic order, or give one to a crystal that really has none."], "values": {"conductivity_W_per_m_K": 3.6, "conductivity_by_axis_W_per_m_K": {"a": 3.3, "b": 3.9, "c": 3.7}, "isotopically_pure_conductivity_W_per_m_K": 3.6, "conductivity_in_100_nm_grains_W_per_m_K": 2.7, "conductivity_by_axis_within_one_100_nm_grain_W_per_m_K": {"a": 2.6, "b": 2.8, "c": 2.9}, "frequency_below_which_heat_is_carried_in_100_nm_grains_cm-1": {"50%": 77, "90%": 316}, "percent_of_heat_by_the_lowest_three_branches_in_100_nm_grains": 48, "lattice_thermal_diffusivity_mm2_per_s": 1.4, "isochoric_heat_capacity_MJ_per_m3_K": 2.66, "heat_carriers": {"median_free_path_nm": 25, "median_speed_km_per_s": 3.5, "median_lifetime_ps": 7.4, "percent_of_heat_capacity_that_carries_half_the_heat": 0.49}, "frequency_below_which_heat_is_carried_cm-1": {"50%": 59, "90%": 246}, "percent_of_heat_by_frequency_cm-1": {"0 to 50": 39, "50 to 100": 36, "100 to 150": 8, "150 to 200": 4, "200 to 250": 3, "250 to 300": 2, "300 to 350": 1, "350 to 400": 1, "over 400": 5}, "percent_of_heat_by_branch": {"1": 20, "2": 30, "3": 11, "4": 7, "5": 8, "6": 1, "7 to 108": 23}, "modes_that_carry_the_most_heat": [{"branch": 2, "at": "q = (0, 0, 1/7)", "equivalent_wavevectors": 2, "frequency_cm-1": 35, "speed_km_per_s": 4.0, "lifetime_ps": 42, "percent_of_heat": 5.7}, {"branch": 2, "at": "q = (0, 1/3, 0)", "equivalent_wavevectors": 2, "frequency_cm-1": 31, "speed_km_per_s": 4.0, "lifetime_ps": 42, "percent_of_heat": 5.2}, {"branch": 1, "at": "q = (0, 1/3, 0)", "equivalent_wavevectors": 2, "frequency_cm-1": 30, "speed_km_per_s": 3.9, "lifetime_ps": 45, "percent_of_heat": 5.2}, {"branch": 2, "at": "q = (1/7, 0, 0)", "equivalent_wavevectors": 2, "frequency_cm-1": 35, "speed_km_per_s": 3.7, "lifetime_ps": 29, "percent_of_heat": 3.6}, {"branch": 2, "at": "q = (1/7, 1/3, 0)", "equivalent_wavevectors": 4, "frequency_cm-1": 44, "speed_km_per_s": 3.7, "lifetime_ps": 18, "percent_of_heat": 3.5}, {"branch": 3, "at": "q = (0, 1/3, 0)", "equivalent_wavevectors": 2, "frequency_cm-1": 54, "speed_km_per_s": 6.6, "lifetime_ps": 9.8, "percent_of_heat": 3.3}, {"branch": 2, "at": "q = (1/7, 0, 1/7)", "equivalent_wavevectors": 4, "frequency_cm-1": 48, "speed_km_per_s": 3.7, "lifetime_ps": 16, "percent_of_heat": 3.2}, {"branch": 2, "at": "q = (0, 1/3, 1/7)", "equivalent_wavevectors": 4, "frequency_cm-1": 42, "speed_km_per_s": 3.6, "lifetime_ps": 16, "percent_of_heat": 3.0}], "heat_capacity_weighted_anharmonic_linewidth_percent_of_frequency": 3.4, "cubic_forces_at_classical_thermal_displacements_percent_of_harmonic": 17, "four_phonon_percent_of_heat_carrying_phonons_scattering": 7, "tunnelling_percent_of_conductivity": 22}, "structure": {"cell": {"a": 5.449, "b": 14.69, "c": 5.594}, "sites": [["Ca", "8d", 0.0282, 0.1083, 0.4785], ["Fe", "4a", 0, 0, 0], ["Fe", "4c", 0.054, 0.25, 0.9361], ["O", "4c", 0.4002, 0.25, 0.8723], ["O", "8d", 0.0299, 0.6406, 0.9229], ["O", "8d", 0.2285, 0.5179, 0.2714]], "relaxed_in": "r²SCAN+U (U = 2.5 eV on Fe)", "starting_structure": "a measured one from the Crystallography Open Database"}, "ground_state": {"method": "r²SCAN+U", "program": "dft", "energy_above_hull_meV_per_atom": 0, "magnetic_order": "antiferromagnetic"}, "notes_on_the_results": {"notes": ["The conductivity would be 6% higher without four-phonon scattering, and unchanged in the relaxation-time approximation.", "Our own correction for the longest sound waves, which phono3py's mesh samples poorly, gives 17% of the conductivity.", "The grains' walls are taken to scatter every phonon. The conductivity in grains includes 0.79 W/(m K) of tunnelling, which was calculated again with the walls' scattering added to the modes' widths. The values by axis within one grain include tunnelling.", "Tunnelling isn't calculated again for the mean values without four-phonon scattering and with one isotope of each element, but is held at 0.79 W/(m K).", "By the fitted force constants, the lowest optical mode at Γ is 73 cm⁻¹, moving the atoms mostly along a, with 44% of its kinetic energy on Ca, 32% on Fe (32% on Fe1) and 24% on O (17% on O3); and the lowest mode of the waves that double the cell, at q = (0, 1/2, 0), is 44 cm⁻¹, moving the atoms mostly along a, with 40% of its kinetic energy on Fe (22% on Fe1 and 17% on Fe2), 33% on Ca and 28% on O (13% on O3 and 10% on O2). A mode can be low because its atoms are heavy, so these shares needn't show which atom is held most loosely.", "A separate calculation of its harmonic spectrum, by frozen waves, found no imaginary mode at its own wavevectors."]}, "run_times": {"this_property": ["Drawing of randomly displaced supercells: 3 s on 4 vCPUs (AMD EPYC).", "r²SCAN+U single point, 44 runs (spin-polarised): from 21 s (108 atoms, 2 k-points) to 3.8 min (180 atoms, 2×2×2 k-mesh) on 16 vCPUs (AMD EPYC), summing to 44 min.", "PBEsol+U single point (36 atoms, 24 k-points, spin-polarised): 47 s on 4 vCPUs (AMD EPYC).", "PBEsol+U single point (36 atoms, 100 k-points, spin-polarised): 30 s on 16 vCPUs (AMD EPYC).", "PBEsol+U relaxation (36 atoms, 24 k-points, spin-polarised, 5 steps): 26 s on 16 vCPUs (AMD EPYC).", "PBEsol+U single point with band energies, 3 runs (36 atoms, 100 k-points, spin-polarised): from 52 s (bands at 25 k-points) to 67 s (bands at 64 k-points) on 16 vCPUs (AMD EPYC), summing to 2.9 min.", "PBEsol+U DFPT permittivity and Born charges with their ground state (36 atoms, 32 k-points, 256-point k-mesh for the field's response in a reduced basis, spin-polarised): 12 min on 32 vCPUs (AMD EPYC).", "phono3py and FourPhonon, phonon Boltzmann transport with three-phonon scattering and randomly sampled four-phonon processes, after a fit of force constants to given forces (36 atoms, 147 three-phonon q-points): 7.9 min on 16 vCPUs (Intel Xeon).", "Together these used 21 vCPU-hours."]}}